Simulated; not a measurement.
{"material": "an amorphous solid of 12.5% H, 87.5% Si by atoms, at 2.4 g/cm³", "nominal_atomic_percent": {"H": 12.5, "Si": 87.5}, "how_its_cells_were_made": "Learned potentials (NEPs) cooled 6 melts of about 112 atoms (starting temperature 1900 to 2000 K) at 4.4 to 280 K/ps, at the stated density. Of several coolings of each, the amorphous one of lowest energy was annealed by the learned potential PET-MAD. The amorphous ones were 4 from NEP89 and 2 from the NEP fitted to PBEsol. VASP, in r²SCAN+rVV10 without spin, then relaxed each glass's atoms at 0 K. Springs hindered gas molecules from forming while it was hot. The density is an input. So fast a quench leaves far more dangling bonds than a real film has, and the composition may really crystallise or unmix.", "cell": "Number 3 of 6. One cell's values scatter about the glass's.", "atoms_in_the_cell": {"H": 14, "Si": 98}, "structure": {"method": "A learned potential's quench, last relaxed in r²SCAN+rVV10 by our DFT code.", "cubic_cell_side_angstrom": 12.416, "positions_angstrom": {"H": [[1.81, 6.48, 11.64], [12.28, 7.06, 8.39], [3.03, 5.67, 9.47], [2.27, 7.8, 9.61], [10.73, 1.38, 2.27], [9.97, 11.35, 0.37], [0.29, 5.18, 11.49], [11.92, 8.69, 10.14], [2.07, 9.74, 10.74], [8.04, 10.13, 3.54], [11.87, 10.12, 11.99], [0.68, 11.46, 11.13], [11.15, 7.78, 11.48], [9.0, 8.03, 3.0]], "Si": [[0.05, 2.1, 11.94], [7.81, 5.28, 8.6], [1.86, 3.46, 6.88], [4.62, 0.71, 9.24], [3.9, 5.78, 8.26], [10.27, 2.16, 6.22], [11.45, 5.81, 8.39], [11.19, 5.47, 5.76], [7.07, 0.43, 5.25], [6.8, 2.49, 12.16], [8.12, 4.36, 11.85], [1.32, 11.87, 7.29], [7.96, 6.26, 5.12], [8.39, 6.01, 2.82], [5.86, 7.59, 10.96], [4.35, 11.21, 3.9], [11.81, 6.84, 2.68], [1.49, 2.12, 5.01], [2.76, 6.97, 6.63], [10.42, 11.54, 9.53], [4.78, 0.28, 5.57], [2.02, 11.12, 3.69], [0.93, 5.28, 3.44], [8.04, 8.47, 11.16], [0.85, 1.86, 1.66], [8.82, 9.42, 2.48], [1.18, 5.44, 5.78], [5.41, 2.85, 9.0], [1.34, 11.98, 1.64], [2.87, 3.0, 1.33], [12.16, 0.44, 8.68], [10.17, 5.99, 1.31], [2.41, 8.49, 8.29], [7.95, 9.34, 8.96], [8.31, 11.61, 8.5], [2.77, 5.16, 2.09], [10.05, 0.32, 3.06], [11.23, 10.14, 4.71], [0.93, 8.25, 1.71], [0.33, 8.62, 5.49], [4.59, 1.93, 2.38], [4.31, 9.78, 8.06], [4.79, 12.11, 1.83], [5.14, 3.8, 11.14], [10.76, 10.59, 2.49], [7.74, 0.53, 2.96], [3.72, 7.65, 4.61], [0.42, 3.98, 8.61], [4.86, 4.0, 5.11], [8.66, 11.49, 6.23], [0.9, 0.42, 10.63], [9.67, 8.37, 7.8], [9.27, 9.28, 5.7], [9.65, 5.34, 10.06], [6.41, 11.85, 9.85], [0.11, 3.15, 3.44], [6.8, 2.49, 2.1], [1.86, 8.8, 3.76], [0.89, 3.96, 10.88], [9.31, 6.18, 7.08], [5.39, 9.14, 4.04], [8.49, 3.74, 3.16], [9.63, 3.74, 1.07], [9.88, 7.04, 11.67], [7.41, 9.5, 0.73], [12.4, 10.23, 0.95], [7.09, 8.39, 5.45], [9.58, 2.97, 9.93], [3.09, 1.03, 10.91], [10.24, 2.05, 11.97], [3.18, 11.96, 0.26], [5.23, 9.89, 10.18], [6.21, 6.15, 2.05], [10.5, 3.59, 4.46], [2.38, 6.85, 0.55], [7.13, 4.08, 5.17], [9.66, 12.26, 11.65], [10.85, 7.51, 4.71], [6.91, 11.68, 1.2], [6.22, 8.62, 7.57], [6.21, 5.58, 12.18], [7.64, 2.95, 8.56], [11.18, 2.45, 8.3], [4.15, 8.2, 0.13], [5.69, 8.41, 1.83], [2.98, 3.26, 11.49], [7.97, 2.29, 6.37], [0.66, 9.69, 7.52], [4.46, 5.7, 3.55], [3.33, 10.05, 11.5], [5.94, 6.68, 8.81], [3.78, 2.06, 4.51], [10.71, 0.07, 5.29], [3.69, 11.96, 7.48], [0.71, 12.37, 5.16], [4.14, 3.77, 7.3], [7.41, 0.33, 11.67], [11.34, 9.44, 9.0]]}}, "density": {"method": "It's an input.", "g_per_cm3": 2.4}, "pressure": {"method": "The static pressure at that density, in r²SCAN+rVV10 by our DFT code.", "known_error": "It was within 1.5 GPa of VASP's in 19 films. It depends on the quench, and isn't a prediction of a deposited film's stress.", "gpa": 6.5}, "thermal_conductivity": {"method": "Calculated by the harmonic theory of Allen and Feldman, in r²SCAN+rVV10 without spin, by our plane-wave PAW DFT code. That relaxed the cell's atoms again at its volume, to 0.003 eV/Å, and found its force constants by perturbation theory, at 500 eV and the k-point (¼, ¼, ¼). They were interpolated to 4×4×4 wavevectors. The long-ranged forces of the Born charges are left out in this cell, where the filled and empty levels at that k-point, which may be a defect's, lie within 0.5 eV, and the levels there are smeared by 0.05 eV. A mode's diffusivity sums its couplings to the others by the heat flux, and we gave that sum's delta function a Gaussian's standard deviation of 1.2 meV, which is four spacings of the lower half of the modes. The modes have Bose–Einstein statistics, and the structure is frozen at every temperature. Anharmonicity, the long free paths of sound waves, any electrons' heat and a film's interfaces are left out.", "known_error": "It failed its check, and can read far too low. For 17 films of silicon nitride, silicon and carbon at room temperature, it gave a median 0.7 of the measured value, and 0.4 to 1.0 for eight in ten. It told them apart no better than one constant does. Hydrogenated silicon came out at a third of the measured value, and a bulk diamond-like carbon at under a tenth. Three carbon films read 0.8 to 1.5 at room temperature, and 0.4 to 0.9 at 100 K.", "cautions": ["Some of these results are doubtful; see the notes after them."], "at_300_k_w_per_m_k": 0.688, "along_x_y_and_z_at_300_k_w_per_m_k": [0.749, 0.662, 0.652], "by_temperature_w_per_m_k": {"100 K": 0.413, "150 K": 0.537, "200 K": 0.612, "250 K": 0.658, "300 K": 0.688, "400 K": 0.721, "500 K": 0.738, "600 K": 0.748}, "notes_on_the_results": {"cautions": ["In this cell, halving or doubling the Gaussian changes the value at 100 K by 10%."]}}, "run_times": ["r²SCAN+rVV10 relaxation, perturbation theory and Allen–Feldman sums in our DFT code (112 atoms): 1,721 s on 16 vCPUs (AMD EPYC)."]}